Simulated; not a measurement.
{"formula": "WMo2Se2S4", "space_group": "P-6m2", "property": "spin–orbit splittings at the band edges", "method": {"name": "r²SCAN with spin–orbit coupling", "program": "dft", "known_error": "In our tests on 11 semiconductors with no atom heavier than tellurium, r²SCAN's split-off energies were typically 5% under the measured ones (in Carrier and Wei, arXiv:cond-mat/0403409), while its gaps are usually too narrow, and its spin splittings have had only one test against measurement (Sakano et al., arXiv:1205.3005)."}, "notes": ["The bands, and so the gap, were made self-consistent with spin–orbit coupling, with no atom moved.", "The remaining notes are on the crystal's structure and ground state.", "With spin–orbit coupling a gap in r²SCAN+rVV10 is usually too narrow, so it needn't be nearer the real one than the gap without."], "caution": "The crystal's structure or ground state is in some doubt; see the notes after the results.", "structure": {"cell": {"a": 3.214, "c": 19.597}, "sites": [["W", "1a", 0, 0, 0], ["Mo", "2h", "1/3", "2/3", 0.327], ["Se", "2h", "1/3", "2/3", 0.0866], ["S", "2g", 0, 0, 0.2483], ["S", "2g", 0, 0, 0.4057]], "relaxed_in": "r²SCAN+rVV10", "starting_structure": "a calculated one from the Alexandria database"}, "values": {"r²SCAN_gap_without_the_coupling_eV": 0.74, "r²SCAN_gap_with_the_coupling_eV": 0.52, "valence_top_at": "H", "conduction_bottom_at": "H", "valence_spin_splitting_meV": 430, "conduction_spin_splitting_meV": 3}, "ground_state": {"method": "r²SCAN+rVV10", "program": "dft", "energy_above_hull_meV_per_atom": 41, "magnetic_order": "none"}, "notes_on_the_results": {"notes": ["Without the coupling, neither edge is a threefold level that lies clear of the other bands, so no split-off energy is given.", "Spins at the valence edge: the band's two branches lie 433 meV apart, with their spins along [0 0 1]. The edge is a valley away from the k-points at which time reversal makes them meet, so it has no linear coefficient.", "Spins at the conduction edge: the next level's spin isn't opposed to the edge's. The edge and the nearest level with an opposed spin lie 2.9 meV apart. The edge is a valley away from the k-points at which time reversal makes them meet, so it has no linear coefficient.", "The remaining notes are on the crystal's structure and ground state.", "Another structure of this formula, one from the Materials Project in space group P3m1, lies 6 meV per atom below the crystal.", "At its size, the gap in r²SCAN+rVV10 is typically 20 to 40% too narrow, by our tests, and can be under half the real one."]}, "run_times": {"this_property": ["r²SCAN single point, 2 runs (9 atoms): 7 s (98 k-points) and 10 s (288 k-points) on 4 vCPUs.", "r²SCAN single point with band energies, 3 runs (9 atoms, 200 k-points): from 11 s (bands at 21 k-points) to 21 s (bands at 92 k-points) on 4 vCPUs, summing to 45 s.", "r²SCAN+SOC single point with band energies (9 atoms, 162 k-points, with a search for the band edges over many further k-points): 20 s on 16 vCPUs (AMD EPYC).", "Together these used 9.5 vCPU-minutes."]}}